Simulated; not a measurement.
{"formula": "Cu5Sc5O13", "space_group": "P1", "property": "band gap and magnetic moments under pressure", "method": {"name": "r²SCAN, from cells of slightly less and more volume with the shape and atoms relaxed, at 0 K", "program": "dft", "known_error": "In our tests of r²SCAN on nine mostly stiff crystals without moments, the gap's dE/d ln V was on average 1.0 eV from the measured one and its dE/dP 7 meV per GPa, though a soft crystal's error per GPa can be many times that, and those tests say nothing of a magnet's slopes."}, "notes": ["The remaining notes are on the crystal's structure and ground state.", "r²SCAN can choose the wrong magnetic order, or give one to a crystal that really has none."], "caution": "Some of these results are doubtful; see the notes after them.", "values": {"gap_slope_with_pressure_meV_per_GPa": -2.5, "gap_slope_with_log_volume_eV": 0.36, "least_direct_gap_slope_with_log_volume_eV": 0.3, "log_moment_slope_with_log_volume": 1.82, "hydrostatic_bulk_modulus_GPa": 147}, "structure": {"cell": {"a": 5.748, "b": 5.948, "c": 8.702, "alpha": 71.32, "beta": 70.71, "gamma": 81.2}, "sites": [["Cu", "1a", 0, 0, 0], ["Cu", "1a", 0.16, 1.0007, 0.6283], ["Cu", "1a", 0.3537, 0.0085, 0.2411], ["Cu", "1a", 0.5577, 1, 0.8449], ["Cu", "1a", 0.7501, 0.0157, 0.4428], ["Sc", "1a", 0.0619, 0.5141, 0.3305], ["Sc", "1a", 0.2613, 0.4582, 0.9442], ["Sc", "1a", 0.4607, 0.5545, 0.524], ["Sc", "1a", 0.6643, 0.5118, 0.1282], ["Sc", "1a", 0.8616, 0.4602, 0.7379], ["O", "1a", 0.1625, 0.67, 0.7115], ["O", "1a", 0.1643, 0.3328, 0.5536], ["O", "1a", 0.2903, 0.0557, 0.0381], ["O", "1a", 0.3415, 0.3321, 0.1846], ["O", "1a", 0.3866, 0.6872, 0.2847], ["O", "1a", 0.4232, 0.9568, 0.446], ["O", "1a", 0.5272, 0.3358, 0.7482], ["O", "1a", 0.5726, 0.6648, 0.8963], ["O", "1a", 0.7424, 0.3426, 0.3713], ["O", "1a", 0.813, 0.6899, 0.4996], ["O", "1a", 0.8956, 0.0486, 0.8035], ["O", "1a", 0.9147, 0.3235, 0.979], ["O", "1a", 0.9911, 0.6703, 0.0928]], "relaxed_in": "r²SCAN", "starting_structure": "a calculated one from the Materials Project"}, "ground_state": {"method": "r²SCAN", "program": "dft", "energy_above_hull_meV_per_atom": 59, "band_gap_eV": 0.24, "magnetic_order": "ferrimagnetic"}, "notes_on_the_results": {"notes": ["With 1% less and more volume (steps of 0.01 in ln V), and the shape and atoms relaxed, in the same magnetic order, the pressure changes by +1.49 and −1.44 GPa, which is a bulk modulus of 147 GPa. Each 1% of volume changes a by 0.37%, b by 0.23% and c by 0.40%, and the angles too.", "The r²SCAN gap changes by −3 meV when squeezed and by +4 meV when stretched, so dE/d ln V is 0.36 eV and dE/dP is −2.5 meV per GPa.", "The least direct gap changes by −3 meV when squeezed and by +3 meV when stretched, so its dE/d ln V is 0.30 eV and its dE/dP is −2.0 meV per GPa.", "The integral of the spin density's size, which is 0.12 μB per atom, changes by −1.84% when squeezed and by +1.81% when stretched, so d ln m/d ln V is 1.82.", "A slope of under 1 eV in the volume is within the method's error, so even its sign is unsure.", "The remaining notes are on the crystal's structure and ground state.", "Without a U, the gap in r²SCAN of a compound with moments on an open d shell can be several times too narrow."]}, "run_times": {"this_property": ["r²SCAN relaxation in a fixed cell, 9 runs (23 atoms, 196 k-points, spin-polarised): from 1.8 min (1 step) to 4.8 min (5 steps) on 16 vCPUs (AMD EPYC), summing to 34 min.", "r²SCAN single point with band energies, 3 runs (23 atoms, 196 k-points, spin-polarised): from 2.1 min (bands at 278 k-points) to 2.8 min (bands at 287 k-points) on 16 vCPUs (AMD EPYC), summing to 7.6 min.", "Together these used 11 vCPU-hours."]}}